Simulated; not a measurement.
{"formula": "K2CdZr(C2O4)4·8H2O", "space_group": "I-4", "property": "electric field gradients and quadrupole couplings", "method": {"name": "r²SCAN+rVV10", "program": "dft", "known_error": "In our tests on 74 crystals, 83 quadrupole couplings of various elements lay typically 10% from the measured ones, and within 25% four times in five, though small ones can be far off."}, "notes": ["The gradients are for atoms at rest. Vzz is the tensor's principal value of largest size. A coupling is the size of eQVzz/h, for the isotope's tabulated quadrupole moment Q (Stone, IAEA, INDC(NDS)-0833, 2021). A site's number counts its element's sites in the structure's order.", "Our tests had no ²H. Where water or a CH₃, NH₃ or NH₄ group turns, a measured coupling is an average, and can be far smaller.", "The remaining notes are on the crystal's structure and ground state.", "The gap in r²SCAN+rVV10 is typically 20 to 30% too narrow, by our tests."], "caution": "Some of these results are doubtful; see the notes after them.", "values": {"sites": {"K1": {"Vzz_1e21_V_per_m2": -2.2, "asymmetry": 0.0, "Vzz_axis": "along c", "isotope": "39K", "quadrupole_coupling_size_MHz": 3.21, "highest_NQR_line_MHz": 1.6}, "K2": {"Vzz_1e21_V_per_m2": -1.34, "asymmetry": 0.0, "Vzz_axis": "along c", "isotope": "39K", "quadrupole_coupling_size_MHz": 1.95, "highest_NQR_line_MHz": 0.974}, "Cd": {"Vzz_1e21_V_per_m2": 2.84, "asymmetry": 0.0}, "Zr": {"Vzz_1e21_V_per_m2": -0.48, "asymmetry": 0.0, "isotope": "91Zr", "quadrupole_coupling_size_MHz": 2.05, "highest_NQR_line_MHz": 0.616}, "H1": {"Vzz_1e21_V_per_m2": 3.84, "asymmetry": 0.11, "isotope": "2H", "quadrupole_coupling_size_MHz": 0.265, "highest_NQR_line_MHz": 0.206}, "H2": {"Vzz_1e21_V_per_m2": 3.88, "asymmetry": 0.11, "isotope": "2H", "quadrupole_coupling_size_MHz": 0.268, "highest_NQR_line_MHz": 0.209}, "H3": {"Vzz_1e21_V_per_m2": 3.4, "asymmetry": 0.13, "isotope": "2H", "quadrupole_coupling_size_MHz": 0.235, "highest_NQR_line_MHz": 0.184}, "H4": {"Vzz_1e21_V_per_m2": 3.45, "asymmetry": 0.12, "isotope": "2H", "quadrupole_coupling_size_MHz": 0.239, "highest_NQR_line_MHz": 0.186}, "C1": {"Vzz_1e21_V_per_m2": 3.74, "asymmetry": 0.35}, "C2": {"Vzz_1e21_V_per_m2": 3.73, "asymmetry": 0.51}, "O1": {"Vzz_1e21_V_per_m2": -12.0, "asymmetry": 0.41, "isotope": "17O", "quadrupole_coupling_size_MHz": 7.43, "highest_NQR_line_MHz": 2.16}, "O2": {"Vzz_1e21_V_per_m2": -10.3, "asymmetry": 0.84, "isotope": "17O", "quadrupole_coupling_size_MHz": 6.39, "highest_NQR_line_MHz": 1.74}, "O3": {"Vzz_1e21_V_per_m2": -10.4, "asymmetry": 0.95, "isotope": "17O", "quadrupole_coupling_size_MHz": 6.43, "highest_NQR_line_MHz": 1.72}, "O4": {"Vzz_1e21_V_per_m2": -13.0, "asymmetry": 0.14, "isotope": "17O", "quadrupole_coupling_size_MHz": 8.05, "highest_NQR_line_MHz": 2.41}, "O5": {"Vzz_1e21_V_per_m2": -13.3, "asymmetry": 0.86, "isotope": "17O", "quadrupole_coupling_size_MHz": 8.22, "highest_NQR_line_MHz": 2.23}, "O6": {"Vzz_1e21_V_per_m2": -13.5, "asymmetry": 0.83, "isotope": "17O", "quadrupole_coupling_size_MHz": 8.37, "highest_NQR_line_MHz": 2.28}}}, "structure": {"cell": {"a": 11.188, "c": 8.689}, "sites": [["K", "2a", 0, 0, 0], ["K", "2c", 0, 0.5, 0.25], ["Cd", "2b", 0, 0, 0.5], ["Zr", "2d", 0, 0.5, 0.75], ["H", "8g", 0.0894, 0.2428, 0.261], ["H", "8g", 0.0921, 0.7401, 0.9906], ["H", "8g", 0.1698, 0.7487, 0.1388], ["H", "8g", 0.1679, 0.2511, 0.1126], ["C", "8g", -0.0002, 0.2759, 0.5464], ["C", "8g", 0.0077, 0.771, 0.7117], ["O", "8g", 0, 0.2039, 0.4379], ["O", "8g", 0.0057, 0.3886, 0.5366], ["O", "8g", 0.005, 0.6883, 0.8142], ["O", "8g", 0.0164, 0.8787, 0.7349], ["O", "8g", 0.1456, 0.2939, 0.2067], ["O", "8g", 0.1491, 0.7911, 0.0436]], "relaxed_in": "r²SCAN+rVV10", "starting_structure": "a calculated one from the Materials Project"}, "ground_state": {"method": "r²SCAN+rVV10", "program": "dft", "energy_above_hull_meV_per_atom": 36, "magnetic_order": "none"}, "notes_on_the_results": {"notes": ["Where the asymmetry is near 1, Vzz's sign and axis say little."]}, "run_times": {"this_property": ["r²SCAN+rVV10 single point with electric field gradients (52 atoms, 96 k-points): 32 s on 16 vCPUs (AMD EPYC)."]}}